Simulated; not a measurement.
{"formula": "GeV4S8", "space_group": "F-43m", "property": "electric field gradients and quadrupole couplings", "method": {"name": "r²SCAN", "program": "dft", "known_error": "In our tests on 74 crystals, none a known magnet or with a U, 83 quadrupole couplings lay typically 10% from the measured ones, but small ones can be far off, and in four salts with nearly degenerate d orbitals Fe's Mössbauer splittings were mostly 1.6 to 3 times too large."}, "notes": ["The gradients are for atoms at rest. Vzz is the tensor's principal value of largest size. A coupling is the size of eQVzz/h, for the isotope's tabulated quadrupole moment Q (Stone, IAEA, INDC(NDS)-0833, 2021). A site's number counts its element's sites in the structure's order.", "The gradients are those of the magnetic state, whose order, uneven filling of the orbitals or slight distortion can give a site a gradient or an asymmetry that the structure's symmetry forbids. Where it makes a site's atoms differ, the largest is given. An NQR line leaves out the hyperfine field of that order, which would split it.", "The remaining notes are on the crystal's structure and ground state.", "r²SCAN can choose the wrong magnetic order, or give one to a crystal that really has none."], "caution": "The crystal's structure or ground state is in some doubt; see the notes after the results.", "structure": {"cell": {"a": 9.794}, "sites": [["Ge", "4a", 0, 0, 0], ["V", "16e", 0.3925, 0.3925, 0.3925], ["S", "16e", 0.134, 0.134, 0.134], ["S", "16e", 0.6261, 0.6261, 0.6261]], "relaxed_in": "r²SCAN", "starting_structure": "a calculated one from the Materials Project"}, "values": {"sites": {"Ge": {"Vzz_1e21_V_per_m2": 0.29, "asymmetry": 0.0, "isotope": "73Ge", "quadrupole_coupling_size_MHz": 1.37, "highest_NQR_line_MHz": 0.228}, "V": {"Vzz_1e21_V_per_m2": -1.99, "asymmetry": 0.39, "Vzz_axis": "at 62° to its shortest bond (to S)", "isotope": "51V", "quadrupole_coupling_size_MHz": 2.5, "highest_NQR_line_MHz": 0.526}, "S1": {"Vzz_1e21_V_per_m2": 14.5, "asymmetry": 0.0, "isotope": "33S", "quadrupole_coupling_size_MHz": 24.3, "highest_NQR_line_MHz": 12.2}, "S2": {"Vzz_1e21_V_per_m2": -2.92, "asymmetry": 0.03, "isotope": "33S", "quadrupole_coupling_size_MHz": 4.91, "highest_NQR_line_MHz": 2.45}}}, "ground_state": {"method": "r²SCAN", "program": "dft", "energy_above_hull_meV_per_atom": 4, "magnetic_order": "antiferromagnetic", "kind_of_order_is_decided_in_this_method": false}, "notes_on_the_results": {"notes": ["By Löwdin's projections, V's d orbitals hold 3.76 electrons, and dxy + dx²−y² − (dxz + dyz)/2 − dz² is −0.15, with z along the axis of Vzz. These counts move charge from anions to cations, so they compare only between sites with like neighbours, and to about 0.03 electron. A positive imbalance makes Vzz more positive, but uneven p orbitals, which aren't counted, often outweigh it.", "The remaining notes are on the crystal's structure and ground state.", "The magnetic order is undecided, since the states that were compared may fill their orbitals differently.", "In its magnetic order, a distortion strains the crystal by up to 0.9% and shifts atoms by up to 0.03 Å, which is averaged out in the structure that is given.", "Calculated moments can open a gap as narrow as this crystal's in one that is really a metal, as r²SCAN's do in TaSe₂, though a real gap may also be wider."]}, "run_times": {"this_property": ["r²SCAN single point with electric field gradients (26 atoms, 108 k-points, spin-polarised): 78 s on 16 vCPUs (AMD EPYC).", "r²SCAN single point (26 atoms, 108 k-points, spin-polarised): 65 s on 16 vCPUs (Intel Xeon).", "Together these used 38 vCPU-minutes."]}}